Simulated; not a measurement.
{"formula": "KGdFeO3", "space_group": "Cmcm", "property": "band gap", "method": {"name": "HSE06, without phonons or spin–orbit coupling", "program": "dft", "known_error": "In our tests on 44 magnetic insulators of 3d metals, HSE06 missed the measured gap, mostly an edge of absorption, by 0.7 eV on average, and was usually too wide."}, "notes": ["HSE06 with spin–orbit coupling isn't set up here for magnets.", "The remaining notes are on the crystal's structure and ground state.", "r²SCAN+U can choose the wrong magnetic order, or give one to a crystal that really has none."], "caution": "The crystal's structure or ground state is in some doubt; see the notes after the results.", "structure": {"cell": {"a": 3.612, "b": 12.443, "c": 9.215}, "sites": [["K", "4c", 0, 0.3032, 0.25], ["Gd", "4a", 0, 0, 0], ["Fe", "4c", 0, 0.5798, 0.25], ["O", "4c", 0, 0.9798, 0.25], ["O", "8f", 0, 0.3881, 0.5496]], "relaxed_in": "r²SCAN+U (U = 2.5 eV on Fe)", "starting_structure": "a calculated one from the Open Quantum Materials Database"}, "values": {"band_gap_eV": 2.41, "gap_type": "direct", "valence_top_at": "Γ", "conduction_bottom_at": "Γ", "least_direct_gap_eV": 2.41, "band_gap_with_spin_orbit_eV": null, "sizes_of_the_largest_moments_within_atomic_spheres_μB": {"Gd": 6.87, "Fe": 3.14, "O": 0.14}}, "ground_state": {"method": "r²SCAN+U", "program": "dft", "energy_above_hull_meV_per_atom": 166, "band_gap_eV": 1.87, "magnetic_order": "ferrimagnetic", "kind_of_order_is_decided_in_this_method": false}, "notes_on_the_results": {"notes": ["Both edges belong to the majority spin.", "The remaining notes are on the crystal's structure and ground state.", "The lowest calculated mixture of competing phases rests on the fitted energy of Fe, with which that metal's compounds are usually off by 0.1 eV for each of its atoms, and seldom by over 0.3. Alloys and other metal-rich compounds of Fe are left out in r²SCAN+U, and one of them might lower the mixture.", "The magnetic order is undecided, since the lowest states are too close to rank with confidence.", "The gap depends on the order: in r²SCAN+U and on the same k-points, another state, with opposed spins and no net moment, has a gap that is 0.22 eV wider."]}, "run_times": {"this_property": ["HSE06 single point (12 atoms, 48 k-points, spin-polarised): 34 s on 16 vCPUs (Intel Xeon)."]}}